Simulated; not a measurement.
{"formula": "CaAl4S7", "space_group": "Pmn2_1", "property": "point defect", "of": {"defect": "Al on S's site", "site": ["S", "4b", 0.2448, 0.8176, 0.3543]}, "method": {"name": "HSE06 supercell at one k-point, with the atoms held where r²SCAN left them after a search in PBEsol, and corrected for its size", "program": "VASP 6.6.1, with our DFT code for the band gap and the permittivities, and pydefect 0.10.1 for the correction"}, "notes": ["The remaining notes are on the crystal's structure and ground state.", "The gap in r²SCAN is typically 20 to 30% too narrow, by our tests."], "caution": "Some of these results are doubtful; see the notes after them.", "structure": {"cell": {"a": 15.119, "b": 6.263, "c": 6.065}, "sites": [["Ca", "2a", 0, 0.0793, 0], ["Al", "4b", 0.1203, 0.6522, 0.2228], ["Al", "4b", 0.2493, 0.8352, 0.7341], ["S", "2a", 0, 0.812, 0.3603], ["S", "4b", 0.1184, 0.7286, 0.8612], ["S", "4b", 0.1191, 0.3064, 0.3114], ["S", "4b", 0.2448, 0.8176, 0.3543]], "relaxed_in": "r²SCAN", "starting_structure": "a guess, made by putting other elements into another crystal's structure, and relaxing or resizing it with learned potentials"}, "values": {"host_band_gap_eV": 4.52, "stable_charges": [3, 1, -1, -3], "further_charges_may_be_stable": true, "transition_levels": [{"charges": "+3/+1", "above_valence_band_eV": 1.95, "below_conduction_band_eV": 2.57}, {"charges": "+1/-1", "above_valence_band_eV": 2.78, "below_conduction_band_eV": 1.74}, {"charges": "-1/-3", "above_valence_band_eV": 4.07, "below_conduction_band_eV": 0.45}]}, "ground_state": {"method": "r²SCAN", "program": "our DFT code", "energy_above_hull_meV_per_atom": 53, "magnetic_order": "none"}, "notes_on_the_results": {"notes": ["Charges from +3 to −3 were calculated, in a supercell of 96 atoms whose images lie 12.5 Å apart. There, at one mean-value k-point, away from Γ, VASP relaxed 23 defect structures with PBEsol, and then, with r²SCAN, the best at each charge that the defect held. A relaxation stops, often at its first step in the second functional, once it is predicted to gain under 4 meV more in the first or 8 meV in the second, and that gain is counted. One that runs out of steps may have up to 50 meV left. The size correction (after Kumagai and Oba) uses a static permittivity of 6.9 to 8.2 by axis. Of three sites it is on the one that is lowest at a charge of −3, by 1.32 and 1.99 eV in PBEsol. Its other charges were started only there, and on another site its levels may differ. Of the four sites that S has, only three were calculated.", "VASP then ran HSE06 on seven of the defect's structures and on the perfect cell, with the atoms held. Those are the states that were stable in r²SCAN or might become so, and the hybrid hasn't tested any other charge. The valence-band top is the perfect cell's highest level, moved by r²SCAN's step from its k-point to the true top, and the gap of 4.5 eV is HSE06's by our DFT code.", "As the Fermi level rises through the gap, the defect's charge goes from +3 to +1, then −1, then −3. (+3/+1) lies 1.95 eV above the valence-band top and 2.57 eV below the conduction-band bottom. It takes more than one electron at once (negative U), and there the charge +2 lies 0.74 eV higher. (+1/−1) lies 2.78 eV above the valence-band top and 1.74 eV below the conduction-band bottom. It takes more than one electron at once, but there the charge 0 lies 0.05 eV higher, so near that a negative U isn't shown. (−1/−3) lies 4.07 eV above the valence-band top and 0.45 eV below the conduction-band bottom. It takes more than one electron at once, but there the charge −2 lies 0.04 eV higher, so near that a negative U isn't shown.", "Counting from the valence-band top, the study from r²SCAN's energies, in the same gap, has (+3/+1) at 1.92 eV; (+1/−1) at 2.81 eV; (−1/−2) at 3.99 eV; (−2/−3) at 4.12 eV.", "At a charge of −3, it has 4 Al at 2.49 to 2.58 Å and 1 Ca at 3.15 Å, where S had 3 Al at 2.30 Å, and lies 0.9 Å off the site, and one Al atom has moved 1.2 Å towards the defect's site. At a charge of −1, it has 1 S at 2.48 Å and 3 Al at 2.57 to 2.63 Å, where S had 3 Al at 2.30 Å, and lies 1.0 Å off the site, and one S atom has moved 0.8 Å towards the defect's site. At a charge of +1, it has 2 S at 2.32 to 2.42 Å and 3 Al at 2.64 to 2.71 Å, where S had 3 Al at 2.30 Å, and lies 0.8 Å off the site, and one Al atom has moved 1.5 Å off its site. At a charge of +3, it has 3 S at 2.38 Å and 1 Al at 2.60 Å, where S had 3 Al at 2.30 Å (of which 2 Al are now 3.10 to 3.43 Å away), and lies 1.1 Å off the site, and one S atom has moved 1.5 Å towards the defect's site.", "At a charge of +1 at least one starting structure didn't settle, or rearranged the whole cell, and is left out.", "No charge more positive than +3 was calculated, though it may reach one, so a level may be missing. Only the nearest neighbours are listed, so longer bonds may be left out.", "HSE06 often makes so wide a gap too narrow, by a few tenths of an eV or, in the widest, by over 2 eV, so levels may lie further from one edge or both than is given, and one just inside the true gap may be missed."], "on_the_method": {"known_error": "This sort of defect wasn't checked systematically, but donors' levels deeper than 0.1 eV were 0.3 eV from measured ones on average, and anion vacancies' 0.5 eV."}}, "run_times": {"this_property": ["Our DFT code, r²SCAN single point (24 atoms, 18 k-points): 22 s on 4 vCPUs (AMD EPYC).", "Our DFT code, HSE06 single point with band energies (24 atoms, 12 k-points, bands at 5 k-points): 2.7 min on 16 vCPUs (AMD EPYC).", "Our DFT code, r²SCAN single point with band energies (24 atoms, 36 k-points, bands at 4 k-points): 35 s on 4 vCPUs (AMD EPYC).", "Our DFT code, r²SCAN DFPT Γ-point phonons, permittivity and Born charges with their ground state (24 atoms, 18 k-points, further k-points of its own for the field's response): 76 s on 16 vCPUs (AMD EPYC).", "pydefect, finite-size charge corrections, 32 runs: 2 to 3 s each on 4 vCPUs (AMD EPYC), summing to 82 s.", "Its runs, timed or not, include those on the perfect crystal, and the semilocal search for the defect's structures."]}}